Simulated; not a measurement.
{"formula": "Co3O4", "space_group": "Fd-3m", "property": "the elastic constants, and the bulk, shear and Young's moduli", "method": {"name": "small strains, starting from the crystal as relaxed in BLYP", "program": "our DFT code", "run_in": "BLYP", "as_run": ["Our DFT code strained the relaxed crystal, in BLYP."], "in_general": "The cell is strained slightly along each independent direction, its atoms are relaxed, and the elastic constants are read from the stresses, in the ground state's own method and magnetic order. The moduli are Hill's means for a dense polycrystal at 0 K. They say how a perfect crystal gives at first, and nothing of when it yields or breaks. Our DFT code, VASP or ABINIT gives the forces and stresses, and our own scripts fit the constants to them. Outside our DFT code they also relax the atoms, and they correct VASP's stress for its cutoff."}, "notes": ["Our DFT code strained the relaxed crystal, in BLYP."], "structure": {"origin_choice": 2, "cell": {"a": 8.205}, "sites": [["Co", "8a", 0.125, 0.125, 0.125], ["Co", "16d", 0.5, 0.5, 0.5], ["O", "32e", 0.263, 0.263, 0.263]], "relaxed_in": "BLYP", "starting_structure": "a measured one from the Crystallography Open Database"}, "values": {"bulk_modulus_in_GPa": 189, "shear_modulus_in_GPa": 86, "Young's_modulus_in_GPa": 223}, "notes_on_the_results": {"notes": ["Elastic constants in GPa (atoms relaxed under strains of about 1%): C₁₁ = 284, C₁₂ = 142, C₄₄ = 96.6.", "A polycrystal, by Hill's mean: bulk modulus 189 GPa, shear modulus 85.5 GPa, Young's modulus 223 GPa, Poisson's ratio 0.30."]}, "run_times": {"this_calculation": ["Our DFT code, BLYP relaxation in a fixed cell for the elastic constants, 3 runs (14 atoms, 7×7×7 k-mesh, spin-polarised, 3 steps): 13 to 42 s each on 16 vCPUs (AMD EPYC), summing to 97 s."]}}